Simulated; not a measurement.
{"formula": "NaZnF3", "space_group": "Cmcm", "property": "electric field gradients and quadrupole couplings", "method": {"name": "r²SCAN", "program": "dft", "known_error": "In our tests on 74 crystals, 83 quadrupole couplings of various elements lay typically 10% from the measured ones, and within 25% four times in five, though small ones can be far off."}, "notes": ["The gradients are for atoms at rest. Vzz is the tensor's principal value of largest size. A coupling is the size of eQVzz/h, for the isotope's tabulated quadrupole moment Q (Stone, IAEA, INDC(NDS)-0833, 2021). A site's number counts its element's sites in the structure's order.", "The remaining notes are on the crystal's structure and ground state.", "The gap of a halide in r²SCAN is typically 25 to 35% too narrow, by our tests."], "structure": {"cell": {"a": 3.034, "b": 10.03, "c": 7.408}, "sites": [["Na", "4c", 0, 0.2541, 0.25], ["Zn", "4a", 0, 0, 0], ["F", "4c", 0, 0.9229, 0.25], ["F", "8f", 0, 0.3697, 0.5598]], "relaxed_in": "r²SCAN", "starting_structure": "a calculated one from the Materials Cloud three-dimensional crystals database, as copied in the data set Massive Atomic Diversity"}, "values": {"sites": {"Na": {"Vzz_1e21_V_per_m2": 0.31, "asymmetry": 0.59, "Vzz_axis": "along c", "isotope": "23Na", "quadrupole_coupling_size_MHz": 0.777, "highest_NQR_line_MHz": 0.41}, "Zn": {"Vzz_1e21_V_per_m2": 2.09, "asymmetry": 0.44, "isotope": "67Zn", "quadrupole_coupling_size_MHz": 6.17, "highest_NQR_line_MHz": 1.79}, "F1": {"Vzz_1e21_V_per_m2": 7.36, "asymmetry": 0.66}, "F2": {"Vzz_1e21_V_per_m2": -6.0, "asymmetry": 0.47}}}, "ground_state": {"method": "r²SCAN", "program": "dft", "energy_above_hull_meV_per_atom": 13, "magnetic_order": "none"}, "notes_on_the_results": {"notes": ["The remaining notes are on the crystal's structure and ground state.", "The crystal lies 13 meV per atom above another structure of this formula, a measured one (COD 1546378) in space group Pnma."]}, "run_times": {"this_property": ["r²SCAN single point with electric field gradients (10 atoms, 400 k-points): 10 s on 4 vCPUs (AMD EPYC)."]}}